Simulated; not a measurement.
{"formula": "LaRh2B2", "space_group": "Fddd", "property": "orbital make-up of the electronic states", "method": {"name": "r²SCAN, with Löwdin's projections of the states", "program": "our DFT code", "known_error": "In our tests on 61 crystals, our DFT code and VASP agreed within 0.05 eV on a centre and 1 point on a share nine times in ten, but another choice of orbitals often changes a share by 10 to 60% of itself, and typically moves a centre by 0.1 eV, or by 0.3 for an early metal's d and 0.7 for a metal's p."}, "notes": ["Our DFT code projects the states on free atoms' orbitals, made orthogonal by Löwdin's method, and our own script averages over energy, so counts and shares are approximate.", "A shell's centre is the mean energy of the middle 80% of its filled states, over all its element's atoms, and its marks are the means around their 10% and 90% points. Its count includes its share of the bonds, so a formally empty shell has one too.", "Energies are from the Fermi level, and states are counted down to −12 eV, or −17 for La 5d and B 2p. A shell may have gaps between its marks, so its centre is a mean and needn't be a level. Weight in a distant band can pull a mark far out, and the centre too.", "Densities of states are of both spins, and are converged to about 5%, except beside narrow peaks and in dips. Those at the Fermi level are averaged over about 0.1 eV, so beside a steep edge they take in its tail.", "The rest of the states lies in shells that aren't named, such as most elements' outer s, or in no orbital, as between the atoms. Most metals' empty p shells aren't projected on, so their neighbours' counts and shares take in part of that weight.", "The d shell of La is wide enough to take in part of the neighbours' states, so its weight in the filled states and at the Fermi level can be too high.", "The f shell of La is empty in the free atom, so its count is mixed in from other states, and its weight in the filled states and at the Fermi level depends much on the projection."], "values": {"filled_shells": {"La 5d": {"electrons_per_atom": 1.9, "centre_eV": -3.14, "lower_mark_eV": -7.6, "upper_mark_eV": -0.4}, "La 4f": {"electrons_per_atom": 0.2, "centre_eV": -2.45, "lower_mark_eV": -5.9, "upper_mark_eV": -0.3}, "Rh 4d": {"electrons_per_atom": 8.1, "centre_eV": -3.79, "lower_mark_eV": -6.4, "upper_mark_eV": -2.0}, "B 2p": {"electrons_per_atom": 2.3, "centre_eV": -3.86, "lower_mark_eV": -5.8, "upper_mark_eV": -1.0}}, "states_at_the_fermi_level_per_eV_per_atom": 0.38, "mean_states_per_eV_per_atom_in_ranges_from_the_fermi_level": {"−1.5 to 0 eV": 0.32, "−0.3 to 0 eV": 0.36, "0 to 0.3 eV": 0.39, "0 to 1.5 eV": 0.54}, "shares_at_the_fermi_level_percent": {"Rh 4d": 33, "La 5d": 33, "B 2p": 22, "La 4f": 4, "the rest": 8}, "states_at_the_fermi_level_per_eV_per_atom_of_its_element": {"La 5d": 0.62, "La 4f": 0.069, "Rh 4d": 0.31, "B 2p": 0.21}}, "structure": {"origin_choice": 2, "cell": {"a": 6.193, "b": 9.349, "c": 10.434}, "sites": [["La", "8a", 0.125, 0.125, 0.125], ["Rh", "16g", 0.125, 0.125, 0.4932], ["B", "16f", 0.125, 0.4483, 0.125]], "relaxed_in": "r²SCAN", "starting_structure": "a calculated one, made by putting other elements into a structure from the Materials Project or the Crystallography Open Database and relaxing it with the learned potential PET-OMat"}, "ground_state": {"method": "r²SCAN", "program": "our DFT code", "energy_above_hull_meV_per_atom": 0, "magnetic_order": "none"}, "notes_on_the_results": {"notes": ["Within 1.5 eV of the Fermi level the density of states, per eV and atom and averaged over about 0.1 eV, is highest (0.64) at +0.45 eV. Within 1.5 eV of the Fermi level it is lowest (0.24) at −1.05 eV."]}, "run_times": {"this_property": ["Our DFT code, r²SCAN single point with density of states (10 atoms, 8×8×8 k-mesh, 14×14×14 k-mesh for the density of states): 25 s on 16 vCPUs (AMD EPYC)."]}}